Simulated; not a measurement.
{"formula": "TiNi14Al", "space_group": "P4/mmm", "property": "Bader charges", "method": {"name": "r²SCAN, with Bader's analysis of the density", "program": "our DFT code", "known_error": "In our tests on over 100 crystals, our DFT code's and VASP's mean charges of an element differed by 0.01 e in the median, and by about 0.3 e at most, in perchlorates, where our DFT code's match a calculation with all the electrons."}, "notes": ["Sites are numbered by element in the order of the structure's list, and are given only where an element's atoms differ by 0.05 e or more.", "A Bader charge is not an oxidation state: in a salt it's usually smaller, and in an alloy it also counts how the atoms share the space.", "Our own script averages the atoms' charges, and gives any maximum of the density on a bond between two like atoms of a non-metal or metalloid to those atoms.", "Electrons between the atoms, as in an electride, count as an atom's unless the density has a maximum there.", "The remaining notes are on the crystal's structure and ground state.", "r²SCAN can give a metal moments that are too large, or that the real one lacks, and can choose the wrong order."], "structure": {"cell": {"a": 4.967, "c": 7.054}, "sites": [["Ti", "1a", 0, 0, 0], ["Ni", "1b", 0, 0, 0.5], ["Ni", "1d", 0.5, 0.5, 0.5], ["Ni", "2e", 0, 0.5, 0.5], ["Ni", "2f", 0, 0.5, 0], ["Ni", "8r", 0.2508, 0.2508, 0.256], ["Al", "1c", 0.5, 0.5, 0]], "relaxed_in": "r²SCAN", "starting_structure": "a calculated one from the Alexandria database"}, "values": {"mean_charges_e": {"Ti": 1.43, "Ni": -0.25, "Al": 2.07}, "charges_of_unlike_sites_e": {"Ni1": 0.06, "Ni2": -0.01, "Ni3": -0.02, "Ni4": -0.59, "Ni5": -0.29}, "mean_basin_volumes_Å3": {"Ti": 8.7, "Ni": 11.5, "Al": 4.9}}, "ground_state": {"method": "r²SCAN", "program": "our DFT code", "energy_above_hull_meV_per_atom": 40, "magnetic_order": "ferromagnetic"}, "run_times": {"this_property": ["Our DFT code, r²SCAN single point with Bader charges (16 atoms, 1,176 k-points, spin-polarised): 3.2 min on 16 vCPUs (Intel Xeon)."]}}